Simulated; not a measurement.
{"formula": "CsH3P2O7·H2O", "space_group": "P-1", "property": "electric field gradients and quadrupole couplings", "method": {"name": "r²SCAN", "program": "dft", "known_error": "In our tests on 74 crystals, 83 quadrupole couplings of various elements lay typically 10% from the measured ones, and within 25% four times in five, though small ones can be far off."}, "notes": ["The gradients are for atoms at rest. Vzz is the tensor's principal value of largest size. A coupling is the size of eQVzz/h, for the isotope's tabulated quadrupole moment Q (Stone, IAEA, INDC(NDS)-0833, 2021). A site's number counts its element's sites in the structure's order.", "Our tests had no ²H. Where water or a CH₃, NH₃ or NH₄ group turns, a measured coupling is an average, and can be far smaller.", "The remaining notes are on the crystal's structure and ground state.", "The gap in r²SCAN is typically 20 to 30% too narrow, by our tests."], "caution": "Some of these results are doubtful; see the notes after them.", "structure": {"cell": {"a": 6.827, "b": 7.823, "c": 8.179, "alpha": 74.84, "beta": 69.09, "gamma": 88.64}, "sites": [["Cs", "2i", 0.1366, 0.3173, 0.1563], ["H", "2i", 0.1793, 0.7867, 0.1537], ["H", "2i", 0.2547, 0.0418, 0.5257], ["H", "2i", 0.2692, 0.5681, 0.4688], ["H", "2i", 0.3914, 0.7678, 0.8199], ["H", "2i", 0.4484, 0.6305, 0.7143], ["P", "2i", 0.2123, 0.2485, 0.6685], ["P", "2i", 0.3832, 0.8437, 0.2922], ["O", "2i", 0.024, 0.2974, 0.8067], ["O", "2i", 0.1657, 0.0627, 0.6469], ["O", "2i", 0.2404, 0.7002, 0.4613], ["O", "2i", 0.3086, 0.3813, 0.4857], ["O", "2i", 0.3274, 0.8459, 0.1247], ["O", "2i", 0.3531, 0.6464, 0.8294], ["O", "2i", 0.379, 0.0184, 0.3338], ["O", "2i", 0.3847, 0.2204, 0.7665]], "relaxed_in": "r²SCAN", "starting_structure": "a calculated one from the Materials Project"}, "values": {"sites": {"Cs": {"Vzz_1e21_V_per_m2": 2.99, "asymmetry": 0.52, "isotope": "133Cs", "quadrupole_coupling_size_MHz": 0.248, "highest_NQR_line_MHz": 0.052}, "H1": {"Vzz_1e21_V_per_m2": 1.71, "asymmetry": 0.15, "isotope": "2H", "quadrupole_coupling_size_MHz": 0.118, "highest_NQR_line_MHz": 0.093}, "H2": {"Vzz_1e21_V_per_m2": 2.32, "asymmetry": 0.14, "isotope": "2H", "quadrupole_coupling_size_MHz": 0.161, "highest_NQR_line_MHz": 0.126}, "H3": {"Vzz_1e21_V_per_m2": 1.79, "asymmetry": 0.18, "isotope": "2H", "quadrupole_coupling_size_MHz": 0.124, "highest_NQR_line_MHz": 0.098}, "H4": {"Vzz_1e21_V_per_m2": 4.12, "asymmetry": 0.11, "isotope": "2H", "quadrupole_coupling_size_MHz": 0.285, "highest_NQR_line_MHz": 0.221}, "H5": {"Vzz_1e21_V_per_m2": 3.82, "asymmetry": 0.13, "isotope": "2H", "quadrupole_coupling_size_MHz": 0.264, "highest_NQR_line_MHz": 0.206}, "P1": {"Vzz_1e21_V_per_m2": 6.05, "asymmetry": 0.85}, "P2": {"Vzz_1e21_V_per_m2": -5.06, "asymmetry": 0.89}, "O1": {"Vzz_1e21_V_per_m2": 8.36, "asymmetry": 0.31, "Vzz_axis": "towards a neighbouring P", "isotope": "17O", "quadrupole_coupling_size_MHz": 5.18, "highest_NQR_line_MHz": 1.53}, "O2": {"Vzz_1e21_V_per_m2": 11.4, "asymmetry": 0.74, "Vzz_axis": "at 36° to the line to its nearest atom, an H", "isotope": "17O", "quadrupole_coupling_size_MHz": 7.04, "highest_NQR_line_MHz": 1.94}, "O3": {"Vzz_1e21_V_per_m2": 11.1, "asymmetry": 0.69, "Vzz_axis": "at 36° to the line to its nearest atom, an H", "isotope": "17O", "quadrupole_coupling_size_MHz": 6.88, "highest_NQR_line_MHz": 1.92}, "O4": {"Vzz_1e21_V_per_m2": 8.35, "asymmetry": 0.34, "Vzz_axis": "towards a neighbouring P", "isotope": "17O", "quadrupole_coupling_size_MHz": 5.17, "highest_NQR_line_MHz": 1.52}, "O5": {"Vzz_1e21_V_per_m2": 11.1, "asymmetry": 0.67, "Vzz_axis": "at 38° to the line to its nearest atom, an H", "isotope": "17O", "quadrupole_coupling_size_MHz": 6.87, "highest_NQR_line_MHz": 1.92}, "O6": {"Vzz_1e21_V_per_m2": -14.6, "asymmetry": 0.81, "Vzz_axis": "at 90° to the line to its nearest atom, an H", "isotope": "17O", "quadrupole_coupling_size_MHz": 9.04, "highest_NQR_line_MHz": 2.47}, "O7": {"Vzz_1e21_V_per_m2": 8.11, "asymmetry": 0.22, "Vzz_axis": "towards a neighbouring P", "isotope": "17O", "quadrupole_coupling_size_MHz": 5.02, "highest_NQR_line_MHz": 1.49}, "O8": {"Vzz_1e21_V_per_m2": 13.0, "asymmetry": 0.43, "Vzz_axis": "at 23° to its shortest bond (to P)", "isotope": "17O", "quadrupole_coupling_size_MHz": 8.04, "highest_NQR_line_MHz": 2.33}}}, "ground_state": {"method": "r²SCAN", "program": "dft", "energy_above_hull_meV_per_atom": 20, "magnetic_order": "none"}, "notes_on_the_results": {"notes": ["By Löwdin's projections, O2's p orbital along the axis of Vzz holds 1.47 electrons, and the two across it 1.79 each on average; O6's p orbital along the axis of Vzz holds 1.92 electrons, and the two across it 1.55 each on average; O8's p orbital along the axis of Vzz holds 1.48 electrons, and the two across it 1.80 each on average. These counts move charge from anions to cations, so they compare only between sites with like neighbours, and to about 0.03 electron. In our tests such counts followed large changes of a gradient, but not always those of about 10%.", "Where the asymmetry is near 1, Vzz's sign and axis say little.", "The remaining notes are on the crystal's structure and ground state.", "The crystal lies 20 meV per atom above another structure of this formula, one from the Materials Project in space group P2_1/c."]}, "run_times": {"this_property": ["r²SCAN single point with electric field gradients (32 atoms, 120 k-points): 15 s on 16 vCPUs (AMD EPYC).", "r²SCAN single point (32 atoms, 120 k-points): 24 s on 16 vCPUs (AMD EPYC).", "Together these used 10 vCPU-minutes."]}}